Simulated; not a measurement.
{"material": "amorphous Ge₀.₅Ta₀.₅O₁.₉₃N₀.₂₁ on GaN", "family": "amorphous insulators on GaN and silicon carbide", "design": {"channel": "GaN", "host": "Ta", "guest": "Ge", "share": 0.5, "nitrogen": 0.1}, "what": "one periodic stack of amorphous Ge₀.₅Ta₀.₅O₁.₉₃N₀.₂₁ and GaN(0001), with two interfaces", "formula": "Ga120Ta18Ge18H18N128O78", "method": "Quenched from the melt with the learned potential PET-MAD, and partly relaxed in r²SCAN with the channel's inner planes held. The barriers use this stack's line-up, HSE06 edges for the channel, and dielectric-dependent PBE0 edges for the vibrating glass. The channel is two mirrored halves, whose backs are capped with hydrogen and face each other across a gap.", "check_against_measurements": {"summary": "Barriers for holes were compared with 18 photoemission values from three groups, mostly of simple oxides on GaN. A change of insulator within one group's values was 0.63 eV off, against 1.03 eV for predicting no change, but among the metal oxides alone it was hardly better than predicting no change. Barriers for electrons failed the same check (1.6 eV off, no better than no change), and oxynitrides, the interface's own dipole and the other properties are unchecked.", "properties": {"barrier for holes": {"bar": "missed, with an error in a change of 0.63 eV, where 0.5 was allowed and predicting no change gives 1.03", "least_change_taken_as_resolved": "0.65 eV"}}, "failed": {"barrier for electrons": "an error in a change of 1.63 eV, against a bar of 0.50 and 1.60 for predicting no change"}}, "known_limit": "Against 12 measured cases on GaN and SiC, ten of this method's conduction edges were within about 0.8 eV, as often high as low. MgO's was about 3 eV too low, and that of an oxide of Al and Ti 1.5 eV too high. So a change in the barrier for electrons between insulators was no better than predicting none.", "caveats": ["By our own rule, a cell is partly crystallised if its cations' strongest Bragg peak is over half a perfect crystal's. Glassy ones have 0.15 to 0.4 of it, and some lie between.", "The hybrid's gaps of these glasses can miss those of real films by about 2 eV either way. Silica's is 9.9 eV against a measured 8.9 (Afanas'ev and Stesmans, 2000), and MgO's barriers on GaN are 2.3 eV for holes and 0.1 for electrons, against a measured 1.2 and 2.8 (Supardan and colleagues, 2019)."], "against_photoemission": "This very pair wasn't compared. In the check's Ta₂O₅ on GaN, the insulator's conduction edge over the channel's valence edge is 0.78 eV above one group's measured value, and the barrier for holes is 0.44 eV above one group's measured value. Nitrogen moves the valence edge, and this design may miss by another amount.", "quench_ps": 13.8, "partly_crystallised": false, "strongest_bragg_peak_of_the_cations": 0.221, "barriers_ev": {"electrons": 0.736, "holes": 1.47}, "r2scan_gap_at_one_k_point_ev": 2.048, "largest_force_left_ev_angstrom": 0.193, "structure_from_learned_potential": {"lattice_angstrom": [[9.567, 5.524, 0.0], [-9.567, 5.524, 0.0], [0.0, 0.0, 48.412]], "sites_fractional": [["Ga", 0.9984, 0.5018, 0.5826], ["Ga", 0.1641, 0.8479, 0.5814], ["Ga", 0.9967, 0.0047, 0.5808], ["Ga", 0.1616, 0.3348, 0.578], ["Ga", 0.3291, 0.6739, 0.5785], ["Ga", 0.3319, 0.1725, 0.5775], ["Ga", 0.4949, 0.5032, 0.5793], ["Ga", 0.6667, 0.8433, 0.5774], ["Ga", 0.4936, 0.0096, 0.5798], ["Ga", 0.6643, 0.3456, 0.5805], ["Ga", 0.8316, 0.6738, 0.5798], ["Ga", 0.8242, 0.1693, 0.5787], ["N", 0.1602, 0.6733, 0.5684], ["N", 0.3316, 0.0066, 0.5646], ["N", 0.1612, 0.1679, 0.5658], ["N", 0.3291, 0.5043, 0.566], ["N", 0.4974, 0.8432, 0.5662], ["N", 0.5011, 0.343, 0.565], ["N", 0.6621, 0.6714, 0.5662], ["N", 0.8319, 0.0074, 0.5655], ["N", 0.6618, 0.1763, 0.5665], ["N", 0.8361, 0.5068, 0.5674], ["N", 0.9939, 0.8387, 0.5665], ["N", 0.9942, 0.3356, 0.567], ["Ga", 0.1648, 0.6676, 0.527], ["Ga", 0.3332, 0.0003, 0.5254], ["Ga", 0.1654, 0.1659, 0.5258], ["Ga", 0.3335, 0.5005, 0.5258], ["Ga", 0.4997, 0.8351, 0.5259], ["Ga", 0.5008, 0.3346, 0.5255], ["Ga", 0.6662, 0.6668, 0.526], ["Ga", 0.8339, 0.0011, 0.5256], ["Ga", 0.6654, 0.1678, 0.5262], ["Ga", 0.8341, 0.5007, 0.5268], ["Ga", 0.9995, 0.8343, 0.5264], ["Ga", 0.9989, 0.3339, 0.5262], ["N", 0.0, 0.5, 0.5127], ["N", 0.1667, 0.8333, 0.5127], ["N", 0.0, 0.0, 0.5127], ["N", 0.1667, 0.3333, 0.5127], ["N", 0.3333, 0.6667, 0.5127], ["N", 0.3333, 0.1667, 0.5127], ["N", 0.5, 0.5, 0.5127], ["N", 0.6667, 0.8333, 0.5127], ["N", 0.5, 0.0, 0.5127], ["N", 0.6667, 0.3333, 0.5127], ["N", 0.8333, 0.6667, 0.5127], ["N", 0.8333, 0.1667, 0.5127], ["Ga", 0.0, 0.5, 0.4723], ["Ga", 0.1667, 0.8333, 0.4723], ["Ga", 0.0, 0.0, 0.4723], ["Ga", 0.1667, 0.3333, 0.4723], ["Ga", 0.3333, 0.6667, 0.4723], ["Ga", 0.3333, 0.1667, 0.4723], ["Ga", 0.5, 0.5, 0.4723], ["Ga", 0.6667, 0.8333, 0.4723], ["Ga", 0.5, 0.0, 0.4723], ["Ga", 0.6667, 0.3333, 0.4723], ["Ga", 0.8333, 0.6667, 0.4723], ["Ga", 0.8333, 0.1667, 0.4723], ["N", 0.1667, 0.6667, 0.459], ["N", 0.3333, 1.0, 0.459], ["N", 0.1667, 0.1667, 0.459], ["N", 0.3333, 0.5, 0.459], ["N", 0.5, 0.8333, 0.459], ["N", 0.5, 0.3333, 0.459], ["N", 0.6667, 0.6667, 0.459], ["N", 0.8333, 1.0, 0.459], ["N", 0.6667, 0.1667, 0.459], ["N", 0.8333, 0.5, 0.459], ["N", 0.0, 0.8333, 0.459], ["N", 1.0, 0.3333, 0.459], ["Ga", 0.1667, 0.6667, 0.4186], ["Ga", 0.3333, 1.0, 0.4186], ["Ga", 0.1667, 0.1667, 0.4186], ["Ga", 0.3333, 0.5, 0.4186], ["Ga", 0.5, 0.8333, 0.4186], ["Ga", 0.5, 0.3333, 0.4186], ["Ga", 0.6667, 0.6667, 0.4186], ["Ga", 0.8333, 1.0, 0.4186], ["Ga", 0.6667, 0.1667, 0.4186], ["Ga", 0.8333, 0.5, 0.4186], ["Ga", 0.0, 0.8333, 0.4186], ["Ga", 1.0, 0.3333, 0.4186], ["N", 0.0, 0.5, 0.4054], ["N", 0.1667, 0.8333, 0.4054], ["N", 0.0, 0.0, 0.4054], ["N", 0.1667, 0.3333, 0.4054], ["N", 0.3333, 0.6667, 0.4054], ["N", 0.3333, 0.1667, 0.4054], ["N", 0.5, 0.5, 0.4054], ["N", 0.6667, 0.8333, 0.4054], ["N", 0.5, 0.0, 0.4054], ["N", 0.6667, 0.3333, 0.4054], ["N", 0.8333, 0.6667, 0.4054], ["N", 0.8333, 0.1667, 0.4054], ["Ga", 0.0, 0.5, 0.365], ["Ga", 0.1667, 0.8333, 0.365], ["Ga", 0.0, 0.0, 0.365], ["Ga", 0.1667, 0.3333, 0.365], ["Ga", 0.3333, 0.6667, 0.365], ["Ga", 0.3333, 0.1667, 0.365], ["Ga", 0.5, 0.5, 0.365], ["Ga", 0.6667, 0.8333, 0.365], ["Ga", 0.5, 0.0, 0.365], ["Ga", 0.6667, 0.3333, 0.365], ["Ga", 0.8333, 0.6667, 0.365], ["Ga", 0.8333, 0.1667, 0.365], ["N", 0.1667, 0.6667, 0.3517], ["N", 0.3333, 1.0, 0.3517], ["N", 0.1667, 0.1667, 0.3517], ["N", 0.3333, 0.5, 0.3517], ["N", 0.5, 0.8333, 0.3517], ["N", 0.5, 0.3333, 0.3517], ["N", 0.6667, 0.6667, 0.3517], ["N", 0.8333, 1.0, 0.3517], ["N", 0.6667, 0.1667, 0.3517], ["N", 0.8333, 0.5, 0.3517], ["N", 0.0, 0.8333, 0.3517], ["N", 1.0, 0.3333, 0.3517], ["H", 0.3333, 1.0, 0.3307], ["H", 0.1667, 0.1667, 0.3307], ["H", 0.3333, 0.5, 0.3307], ["H", 0.5, 0.8333, 0.3307], ["H", 0.6667, 0.6667, 0.3307], ["H", 0.6667, 0.1667, 0.3307], ["H", 0.8333, 0.5, 0.3307], ["H", 0.0, 0.8333, 0.3307], ["H", 1.0, 0.3333, 0.3307], ["Ga", 0.0042, 0.4975, 0.0018], ["Ga", 0.1542, 0.8316, 0.9979], ["Ga", 0.0176, 0.0071, 0.9989], ["Ga", 0.1766, 0.342, 0.0003], ["Ga", 0.3379, 0.6686, 0.0002], ["Ga", 0.34, 0.178, 0.9989], ["Ga", 0.5164, 0.5042, 0.0018], ["Ga", 0.676, 0.834, 0.0016], ["Ga", 0.5067, 0.9986, 0.9996], ["Ga", 0.6644, 0.3241, 0.0003], ["Ga", 0.8462, 0.6689, 0.0011], ["Ga", 0.8463, 0.1666, 0.9987], ["N", 0.1694, 0.671, 0.0129], ["N", 0.3353, 0.0006, 0.0096], ["N", 0.1743, 0.1756, 0.0134], ["N", 0.3475, 0.5059, 0.0135], ["N", 0.5061, 0.8355, 0.0139], ["N", 0.5055, 0.332, 0.0148], ["N", 0.6807, 0.6713, 0.0147], ["N", 0.8454, 0.0012, 0.0126], ["N", 0.6753, 0.1633, 0.0125], ["N", 0.8324, 0.4939, 0.0126], ["N", 0.0025, 0.8397, 0.0153], ["N", 0.0059, 0.3332, 0.0142], ["Ga", 0.1674, 0.6681, 0.0532], ["Ga", 0.3331, 0.9997, 0.0521], ["Ga", 0.1673, 0.1677, 0.0534], ["Ga", 0.3352, 0.5008, 0.0536], ["Ga", 0.5005, 0.8335, 0.0537], ["Ga", 0.5002, 0.3327, 0.0542], ["Ga", 0.6687, 0.6676, 0.0542], ["Ga", 0.8357, 0.0004, 0.053], ["Ga", 0.6683, 0.166, 0.0532], ["Ga", 0.8326, 0.4991, 0.0534], ["Ga", 0.0004, 0.8345, 0.0544], ["Ga", 0.0005, 0.3327, 0.0538], ["N", 0.0, 0.5, 0.0669], ["N", 0.1667, 0.8333, 0.0669], ["N", 0.0, 0.0, 0.0669], ["N", 0.1667, 0.3333, 0.0669], ["N", 0.3333, 0.6667, 0.0669], ["N", 0.3333, 0.1667, 0.0669], ["N", 0.5, 0.5, 0.0669], ["N", 0.6667, 0.8333, 0.0669], ["N", 0.5, 0.0, 0.0669], ["N", 0.6667, 0.3333, 0.0669], ["N", 0.8333, 0.6667, 0.0669], ["N", 0.8333, 0.1667, 0.0669], ["Ga", 0.0, 0.5, 0.1073], ["Ga", 0.1667, 0.8333, 0.1073], ["Ga", 0.0, 0.0, 0.1073], ["Ga", 0.1667, 0.3333, 0.1073], ["Ga", 0.3333, 0.6667, 0.1073], ["Ga", 0.3333, 0.1667, 0.1073], ["Ga", 0.5, 0.5, 0.1073], ["Ga", 0.6667, 0.8333, 0.1073], ["Ga", 0.5, 0.0, 0.1073], ["Ga", 0.6667, 0.3333, 0.1073], ["Ga", 0.8333, 0.6667, 0.1073], ["Ga", 0.8333, 0.1667, 0.1073], ["N", 0.1667, 0.6667, 0.1205], ["N", 0.3333, 1.0, 0.1205], ["N", 0.1667, 0.1667, 0.1205], ["N", 0.3333, 0.5, 0.1205], ["N", 0.5, 0.8333, 0.1205], ["N", 0.5, 0.3333, 0.1205], ["N", 0.6667, 0.6667, 0.1205], ["N", 0.8333, 1.0, 0.1205], ["N", 0.6667, 0.1667, 0.1205], ["N", 0.8333, 0.5, 0.1205], ["N", 0.0, 0.8333, 0.1205], ["N", 1.0, 0.3333, 0.1205], ["Ga", 0.1667, 0.6667, 0.1609], ["Ga", 0.3333, 1.0, 0.1609], ["Ga", 0.1667, 0.1667, 0.1609], ["Ga", 0.3333, 0.5, 0.1609], ["Ga", 0.5, 0.8333, 0.1609], ["Ga", 0.5, 0.3333, 0.1609], ["Ga", 0.6667, 0.6667, 0.1609], ["Ga", 0.8333, 1.0, 0.1609], ["Ga", 0.6667, 0.1667, 0.1609], ["Ga", 0.8333, 0.5, 0.1609], ["Ga", 0.0, 0.8333, 0.1609], ["Ga", 1.0, 0.3333, 0.1609], ["N", 0.0, 0.5, 0.1742], ["N", 0.1667, 0.8333, 0.1742], ["N", 0.0, 0.0, 0.1742], ["N", 0.1667, 0.3333, 0.1742], ["N", 0.3333, 0.6667, 0.1742], ["N", 0.3333, 0.1667, 0.1742], ["N", 0.5, 0.5, 0.1742], ["N", 0.6667, 0.8333, 0.1742], ["N", 0.5, 0.0, 0.1742], ["N", 0.6667, 0.3333, 0.1742], ["N", 0.8333, 0.6667, 0.1742], ["N", 0.8333, 0.1667, 0.1742], ["Ga", 0.0, 0.5, 0.2146], ["Ga", 0.1667, 0.8333, 0.2146], ["Ga", 0.0, 0.0, 0.2146], ["Ga", 0.1667, 0.3333, 0.2146], ["Ga", 0.3333, 0.6667, 0.2146], ["Ga", 0.3333, 0.1667, 0.2146], ["Ga", 0.5, 0.5, 0.2146], ["Ga", 0.6667, 0.8333, 0.2146], ["Ga", 0.5, 0.0, 0.2146], ["Ga", 0.6667, 0.3333, 0.2146], ["Ga", 0.8333, 0.6667, 0.2146], ["Ga", 0.8333, 0.1667, 0.2146], ["N", 0.1667, 0.6667, 0.2278], ["N", 0.3333, 1.0, 0.2278], ["N", 0.1667, 0.1667, 0.2278], ["N", 0.3333, 0.5, 0.2278], ["N", 0.5, 0.8333, 0.2278], ["N", 0.5, 0.3333, 0.2278], ["N", 0.6667, 0.6667, 0.2278], ["N", 0.8333, 1.0, 0.2278], ["N", 0.6667, 0.1667, 0.2278], ["N", 0.8333, 0.5, 0.2278], ["N", 0.0, 0.8333, 0.2278], ["N", 1.0, 0.3333, 0.2278], ["H", 0.3333, 1.0, 0.2489], ["H", 0.1667, 0.1667, 0.2489], ["H", 0.3333, 0.5, 0.2489], ["H", 0.5, 0.8333, 0.2489], ["H", 0.6667, 0.6667, 0.2489], ["H", 0.6667, 0.1667, 0.2489], ["H", 0.8333, 0.5, 0.2489], ["H", 0.0, 0.8333, 0.2489], ["H", 1.0, 0.3333, 0.2489], ["N", 0.6636, 0.3683, 0.6205], ["Ta", 0.0172, 0.4209, 0.6573], ["O", 0.817, 0.5262, 0.9301], ["O", 0.9928, 0.8497, 0.766], ["O", 0.6138, 0.1322, 0.8453], ["O", 0.146, 0.8503, 0.8426], ["O", 0.3336, 0.3443, 0.8708], ["O", 0.4682, 0.3804, 0.7415], ["O", 0.2813, 0.904, 0.7572], ["O", 0.7708, 0.9176, 0.7741], ["O", 0.6528, 0.2724, 0.7148], ["O", 0.5584, 0.506, 0.9131], ["O", 0.654, 0.8051, 0.9645], ["Ge", 0.5448, 0.1119, 0.9354], ["O", 0.2828, 0.317, 0.7958], ["Ta", 0.4521, 0.5208, 0.884], ["O", 0.969, 0.2178, 0.6569], ["O", 0.7682, 0.1384, 0.6167], ["Ta", 0.8689, 0.4796, 0.7876], ["O", 0.3556, 0.7882, 0.6862], ["O", 0.0856, 0.8072, 0.7188], ["Ta", 0.6276, 0.4245, 0.9382], ["O", 0.3474, 0.101, 0.8697], ["O", 0.5484, 0.0324, 0.899], ["Ta", 0.3032, 0.3331, 0.6373], ["Ta", 0.8978, 0.0896, 0.8654], ["Ge", 0.7012, 0.9234, 0.7422], ["O", 0.7128, 0.927, 0.8668], ["O", 0.8154, 0.6727, 0.6177], ["O", 0.7136, 0.392, 0.8698], ["O", 0.8979, 0.8452, 0.8181], ["Ge", 0.9056, 0.1994, 0.9296], ["Ge", 0.5884, 0.3219, 0.7432], ["O", 0.496, 0.1675, 0.7618], ["Ge", 0.9239, 0.9305, 0.7861], ["O", 0.6807, 0.5822, 0.6691], ["O", 0.0034, 0.6551, 0.8022], ["Ta", 0.467, 0.9888, 0.7709], ["O", 0.5288, 0.8834, 0.7496], ["Ge", 0.5049, 0.6958, 0.6271], ["N", 0.34, 0.68, 0.9615], ["Ta", 0.5287, 0.8584, 0.8794], ["O", 0.8544, 0.3384, 0.8109], ["Ge", 0.7366, 0.1609, 0.8176], ["O", 0.3246, 0.5223, 0.9113], ["O", 0.6949, 0.0847, 0.668], ["O", 0.1251, 0.64, 0.9231], ["Ge", 0.9816, 0.7533, 0.8282], ["O", 0.9879, 0.7126, 0.9705], ["Ta", 0.3321, 0.9803, 0.8393], ["N", 0.0934, 0.1289, 0.8529], ["Ta", 0.1955, 0.5099, 0.9377], ["O", 0.8556, 0.2361, 0.8722], ["O", 0.7258, 0.8073, 0.7216], ["Ta", 0.6379, 0.2006, 0.64], ["O", 0.4729, 0.6121, 0.7073], ["O", 0.657, 0.8489, 0.6163], ["O", 0.7379, 0.4501, 0.7595], ["O", 0.1949, 0.386, 0.9639], ["Ge", 0.235, 0.1646, 0.878], ["O", 0.0068, 0.4651, 0.6209], ["O", 0.0404, 0.1061, 0.7923], ["O", 0.2051, 0.6077, 0.7178], ["Ta", 0.8363, 0.0439, 0.6419], ["Ge", 0.5101, 0.8051, 0.9508], ["O", 0.4817, 0.0537, 0.6176], ["Ge", 0.1753, 0.1676, 0.8169], ["O", 0.4991, 0.175, 0.6634], ["O", 0.4478, 0.6733, 0.8665], ["N", 0.353, 0.2321, 0.6144], ["O", 0.2247, 0.9274, 0.6709], ["O", 0.7808, 0.8879, 0.6678], ["Ge", 0.0753, 0.4455, 0.7319], ["O", 0.0411, 0.3561, 0.9181], ["O", 0.6157, 0.5121, 0.9696], ["Ta", 0.3077, 0.0621, 0.6396], ["O", 0.77, 0.0844, 0.7249], ["Ge", 0.1454, 0.9317, 0.7456], ["O", 0.911, 0.0822, 0.9046], ["O", 0.3561, 0.0201, 0.9387], ["O", 0.895, 0.145, 0.9632], ["O", 0.5966, 0.5579, 0.8573], ["Ta", 0.6533, 0.7205, 0.6866], ["Ge", 0.2526, 0.0988, 0.9433], ["O", 0.165, 0.334, 0.6164], ["O", 0.8485, 0.1021, 0.8277], ["O", 0.227, 0.4818, 0.6676], ["O", 0.1211, 0.9954, 0.9675], ["O", 0.5332, 0.8012, 0.9153], ["Ge", 0.7244, 0.5226, 0.8476], ["O", 0.3506, 0.6809, 0.6161], ["Ge", 0.6739, 0.5304, 0.6326], ["O", 0.553, 0.9884, 0.9602], ["O", 0.5619, 0.2563, 0.9124], ["O", 0.6206, 0.2679, 0.9621], ["O", 0.9505, 0.0245, 0.6171], ["O", 0.2434, 0.1856, 0.6619], ["Ta", 0.7744, 0.2178, 0.699], ["O", 0.3863, 0.8716, 0.861], ["O", 0.6569, 0.0921, 0.7869], ["O", 0.1885, 0.1326, 0.9127], ["Ta", 0.2801, 0.2907, 0.7562], ["O", 0.0577, 0.6087, 0.6698], ["N", 0.1861, 0.9335, 0.6153], ["Ta", 0.1759, 0.7684, 0.6899], ["O", 0.3653, 0.2496, 0.9623], ["O", 0.5096, 0.7147, 0.6628], ["Ge", 0.3345, 0.6187, 0.6914], ["O", 0.7526, 0.2111, 0.9222], ["O", 0.2828, 0.0941, 0.8158], ["Ge", 0.9865, 0.6007, 0.9444], ["O", 0.0042, 0.4743, 0.964], ["N", 0.2023, 0.1123, 0.7437], ["O", 0.4036, 0.9339, 0.807], ["N", 0.9632, 0.3594, 0.7035], ["O", 0.1788, 0.3724, 0.7423], ["O", 0.9961, 0.4696, 0.7613], ["N", 0.5026, 0.5252, 0.6219], ["Ta", 0.6824, 0.2216, 0.8825], ["O", 0.7296, 0.4901, 0.8129], ["O", 0.8889, 0.661, 0.857], ["O", 0.8133, 0.3408, 0.6628]]}, "structure_after_r2scan": {"lattice_angstrom": [[9.567, 5.524, 0.0], [-9.567, 5.524, 0.0], [0.0, 0.0, 48.412]], "sites_fractional": [["Ga", 0.9971, 0.4939, 0.583], ["Ga", 0.1624, 0.84, 0.5813], ["Ga", 0.9952, 0.9986, 0.5801], ["Ga", 0.1612, 0.3292, 0.5782], ["Ga", 0.3289, 0.6676, 0.5787], ["Ga", 0.3324, 0.168, 0.5773], ["Ga", 0.4946, 0.4978, 0.5791], ["Ga", 0.6652, 0.8373, 0.5775], ["Ga", 0.4921, 0.0026, 0.5792], ["Ga", 0.6645, 0.3383, 0.5802], ["Ga", 0.8305, 0.6675, 0.5798], ["Ga", 0.8231, 0.162, 0.579], ["N", 0.1595, 0.6662, 0.5687], ["N", 0.3299, 0.001, 0.5646], ["N", 0.161, 0.163, 0.5658], ["N", 0.3286, 0.4986, 0.566], ["N", 0.4964, 0.8373, 0.5662], ["N", 0.5013, 0.3383, 0.5651], ["N", 0.6614, 0.6665, 0.5662], ["N", 0.8302, 0.0014, 0.5653], ["N", 0.6612, 0.17, 0.5664], ["N", 0.836, 0.501, 0.5675], ["N", 0.9932, 0.833, 0.5664], ["N", 0.9935, 0.3293, 0.5671], ["Ga", 0.1646, 0.6666, 0.5271], ["Ga", 0.3329, 0.9997, 0.5254], ["Ga", 0.1655, 0.1656, 0.5258], ["Ga", 0.3333, 0.4999, 0.5258], ["Ga", 0.4995, 0.8345, 0.5258], ["Ga", 0.5009, 0.3344, 0.5254], ["Ga", 0.6662, 0.6663, 0.5259], ["Ga", 0.8336, 0.0005, 0.5255], ["Ga", 0.6655, 0.1673, 0.5261], ["Ga", 0.8343, 0.5001, 0.5268], ["Ga", 0.9993, 0.8335, 0.5263], ["Ga", 0.9988, 0.3332, 0.5263], ["N", 0.0, 0.5, 0.5127], ["N", 0.1667, 0.8333, 0.5127], ["N", 0.0, 0.0, 0.5127], ["N", 0.1667, 0.3333, 0.5127], ["N", 0.3333, 0.6667, 0.5127], ["N", 0.3333, 0.1667, 0.5127], ["N", 0.5, 0.5, 0.5127], ["N", 0.6667, 0.8333, 0.5127], ["N", 0.5, 0.0, 0.5127], ["N", 0.6667, 0.3333, 0.5127], ["N", 0.8333, 0.6667, 0.5127], ["N", 0.8333, 0.1667, 0.5127], ["Ga", 0.0, 0.5, 0.4723], ["Ga", 0.1667, 0.8333, 0.4723], ["Ga", 0.0, 0.0, 0.4723], ["Ga", 0.1667, 0.3333, 0.4723], ["Ga", 0.3333, 0.6667, 0.4723], ["Ga", 0.3333, 0.1667, 0.4723], ["Ga", 0.5, 0.5, 0.4723], ["Ga", 0.6667, 0.8333, 0.4723], ["Ga", 0.5, 0.0, 0.4723], ["Ga", 0.6667, 0.3333, 0.4723], ["Ga", 0.8333, 0.6667, 0.4723], ["Ga", 0.8333, 0.1667, 0.4723], ["N", 0.1667, 0.6667, 0.459], ["N", 0.3333, 1.0, 0.459], ["N", 0.1667, 0.1667, 0.459], ["N", 0.3333, 0.5, 0.459], ["N", 0.5, 0.8333, 0.459], ["N", 0.5, 0.3333, 0.459], ["N", 0.6667, 0.6667, 0.459], ["N", 0.8333, 1.0, 0.459], ["N", 0.6667, 0.1667, 0.459], ["N", 0.8333, 0.5, 0.459], ["N", 0.0, 0.8333, 0.459], ["N", 1.0, 0.3333, 0.459], ["Ga", 0.1667, 0.6667, 0.4186], ["Ga", 0.3333, 1.0, 0.4186], ["Ga", 0.1667, 0.1667, 0.4186], ["Ga", 0.3333, 0.5, 0.4186], ["Ga", 0.5, 0.8333, 0.4186], ["Ga", 0.5, 0.3333, 0.4186], ["Ga", 0.6667, 0.6667, 0.4186], ["Ga", 0.8333, 1.0, 0.4186], ["Ga", 0.6667, 0.1667, 0.4186], ["Ga", 0.8333, 0.5, 0.4186], ["Ga", 0.0, 0.8333, 0.4186], ["Ga", 1.0, 0.3333, 0.4186], ["N", 0.0, 0.5, 0.4054], ["N", 0.1667, 0.8333, 0.4054], ["N", 0.0, 0.0, 0.4054], ["N", 0.1667, 0.3333, 0.4054], ["N", 0.3333, 0.6667, 0.4054], ["N", 0.3333, 0.1667, 0.4054], ["N", 0.5, 0.5, 0.4054], ["N", 0.6667, 0.8333, 0.4054], ["N", 0.5, 0.0, 0.4054], ["N", 0.6667, 0.3333, 0.4054], ["N", 0.8333, 0.6667, 0.4054], ["N", 0.8333, 0.1667, 0.4054], ["Ga", 0.0, 0.5, 0.365], ["Ga", 0.1667, 0.8333, 0.365], ["Ga", 0.0, 0.0, 0.365], ["Ga", 0.1667, 0.3333, 0.365], ["Ga", 0.3333, 0.6667, 0.365], ["Ga", 0.3333, 0.1667, 0.365], ["Ga", 0.5, 0.5, 0.365], ["Ga", 0.6667, 0.8333, 0.365], ["Ga", 0.5, 0.0, 0.365], ["Ga", 0.6667, 0.3333, 0.365], ["Ga", 0.8333, 0.6667, 0.365], ["Ga", 0.8333, 0.1667, 0.365], ["N", 0.1667, 0.6667, 0.3517], ["N", 0.3333, 1.0, 0.3517], ["N", 0.1667, 0.1667, 0.3517], ["N", 0.3333, 0.5, 0.3517], ["N", 0.5, 0.8333, 0.3517], ["N", 0.5, 0.3333, 0.3517], ["N", 0.6667, 0.6667, 0.3517], ["N", 0.8333, 1.0, 0.3517], ["N", 0.6667, 0.1667, 0.3517], ["N", 0.8333, 0.5, 0.3517], ["N", 0.0, 0.8333, 0.3517], ["N", 1.0, 0.3333, 0.3517], ["H", 0.3333, 1.0, 0.3307], ["H", 0.1667, 0.1667, 0.3307], ["H", 0.3333, 0.5, 0.3307], ["H", 0.5, 0.8333, 0.3307], ["H", 0.6667, 0.6667, 0.3307], ["H", 0.6667, 0.1667, 0.3307], ["H", 0.8333, 0.5, 0.3307], ["H", 0.0, 0.8333, 0.3307], ["H", 1.0, 0.3333, 0.3307], ["Ga", 0.0019, 0.4976, 0.002], ["Ga", 0.1543, 0.8371, 0.9975], ["Ga", 0.0145, 0.0041, 0.9999], ["Ga", 0.1741, 0.3421, 0.9997], ["Ga", 0.3354, 0.669, 0.9998], ["Ga", 0.3383, 0.1772, 0.9985], ["Ga", 0.5125, 0.5035, 0.0013], ["Ga", 0.6742, 0.8323, 0.0013], ["Ga", 0.5067, 0.9976, 1.0], ["Ga", 0.6629, 0.3232, 0.0005], ["Ga", 0.8451, 0.6682, 0.0012], ["Ga", 0.8456, 0.1665, 0.9991], ["N", 0.1673, 0.6725, 0.0124], ["N", 0.3371, 0.0023, 0.0099], ["N", 0.1727, 0.1752, 0.0129], ["N", 0.3447, 0.5058, 0.0132], ["N", 0.5049, 0.8338, 0.0139], ["N", 0.5035, 0.3323, 0.0143], ["N", 0.6783, 0.6687, 0.0142], ["N", 0.843, 0.9996, 0.0127], ["N", 0.6747, 0.1631, 0.0126], ["N", 0.8301, 0.4928, 0.0128], ["N", 0.0007, 0.8376, 0.0158], ["N", 0.0052, 0.3338, 0.0142], ["Ga", 0.1672, 0.6686, 0.053], ["Ga", 0.3333, 1.0, 0.0522], ["Ga", 0.1674, 0.1681, 0.0533], ["Ga", 0.3348, 0.5008, 0.0534], ["Ga", 0.5003, 0.8332, 0.0537], ["Ga", 0.4999, 0.3328, 0.054], ["Ga", 0.6684, 0.6671, 0.054], ["Ga", 0.8352, 0.0, 0.0532], ["Ga", 0.6682, 0.1661, 0.0533], ["Ga", 0.8323, 0.4989, 0.0536], ["Ga", 0.0003, 0.8341, 0.0547], ["Ga", 0.0006, 0.3328, 0.0539], ["N", 0.0, 0.5, 0.0669], ["N", 0.1667, 0.8333, 0.0669], ["N", 0.0, 0.0, 0.0669], ["N", 0.1667, 0.3333, 0.0669], ["N", 0.3333, 0.6667, 0.0669], ["N", 0.3333, 0.1667, 0.0669], ["N", 0.5, 0.5, 0.0669], ["N", 0.6667, 0.8333, 0.0669], ["N", 0.5, 0.0, 0.0669], ["N", 0.6667, 0.3333, 0.0669], ["N", 0.8333, 0.6667, 0.0669], ["N", 0.8333, 0.1667, 0.0669], ["Ga", 0.0, 0.5, 0.1073], ["Ga", 0.1667, 0.8333, 0.1073], ["Ga", 0.0, 0.0, 0.1073], ["Ga", 0.1667, 0.3333, 0.1073], ["Ga", 0.3333, 0.6667, 0.1073], ["Ga", 0.3333, 0.1667, 0.1073], ["Ga", 0.5, 0.5, 0.1073], ["Ga", 0.6667, 0.8333, 0.1073], ["Ga", 0.5, 0.0, 0.1073], ["Ga", 0.6667, 0.3333, 0.1073], ["Ga", 0.8333, 0.6667, 0.1073], ["Ga", 0.8333, 0.1667, 0.1073], ["N", 0.1667, 0.6667, 0.1205], ["N", 0.3333, 1.0, 0.1205], ["N", 0.1667, 0.1667, 0.1205], ["N", 0.3333, 0.5, 0.1205], ["N", 0.5, 0.8333, 0.1205], ["N", 0.5, 0.3333, 0.1205], ["N", 0.6667, 0.6667, 0.1205], ["N", 0.8333, 1.0, 0.1205], ["N", 0.6667, 0.1667, 0.1205], ["N", 0.8333, 0.5, 0.1205], ["N", 0.0, 0.8333, 0.1205], ["N", 1.0, 0.3333, 0.1205], ["Ga", 0.1667, 0.6667, 0.1609], ["Ga", 0.3333, 1.0, 0.1609], ["Ga", 0.1667, 0.1667, 0.1609], ["Ga", 0.3333, 0.5, 0.1609], ["Ga", 0.5, 0.8333, 0.1609], ["Ga", 0.5, 0.3333, 0.1609], ["Ga", 0.6667, 0.6667, 0.1609], ["Ga", 0.8333, 1.0, 0.1609], ["Ga", 0.6667, 0.1667, 0.1609], ["Ga", 0.8333, 0.5, 0.1609], ["Ga", 0.0, 0.8333, 0.1609], ["Ga", 1.0, 0.3333, 0.1609], ["N", 0.0, 0.5, 0.1742], ["N", 0.1667, 0.8333, 0.1742], ["N", 0.0, 0.0, 0.1742], ["N", 0.1667, 0.3333, 0.1742], ["N", 0.3333, 0.6667, 0.1742], ["N", 0.3333, 0.1667, 0.1742], ["N", 0.5, 0.5, 0.1742], ["N", 0.6667, 0.8333, 0.1742], ["N", 0.5, 0.0, 0.1742], ["N", 0.6667, 0.3333, 0.1742], ["N", 0.8333, 0.6667, 0.1742], ["N", 0.8333, 0.1667, 0.1742], ["Ga", 0.0, 0.5, 0.2146], ["Ga", 0.1667, 0.8333, 0.2146], ["Ga", 0.0, 0.0, 0.2146], ["Ga", 0.1667, 0.3333, 0.2146], ["Ga", 0.3333, 0.6667, 0.2146], ["Ga", 0.3333, 0.1667, 0.2146], ["Ga", 0.5, 0.5, 0.2146], ["Ga", 0.6667, 0.8333, 0.2146], ["Ga", 0.5, 0.0, 0.2146], ["Ga", 0.6667, 0.3333, 0.2146], ["Ga", 0.8333, 0.6667, 0.2146], ["Ga", 0.8333, 0.1667, 0.2146], ["N", 0.1667, 0.6667, 0.2278], ["N", 0.3333, 1.0, 0.2278], ["N", 0.1667, 0.1667, 0.2278], ["N", 0.3333, 0.5, 0.2278], ["N", 0.5, 0.8333, 0.2278], ["N", 0.5, 0.3333, 0.2278], ["N", 0.6667, 0.6667, 0.2278], ["N", 0.8333, 1.0, 0.2278], ["N", 0.6667, 0.1667, 0.2278], ["N", 0.8333, 0.5, 0.2278], ["N", 0.0, 0.8333, 0.2278], ["N", 1.0, 0.3333, 0.2278], ["H", 0.3333, 1.0, 0.2489], ["H", 0.1667, 0.1667, 0.2489], ["H", 0.3333, 0.5, 0.2489], ["H", 0.5, 0.8333, 0.2489], ["H", 0.6667, 0.6667, 0.2489], ["H", 0.6667, 0.1667, 0.2489], ["H", 0.8333, 0.5, 0.2489], ["H", 0.0, 0.8333, 0.2489], ["H", 1.0, 0.3333, 0.2489], ["N", 0.6642, 0.3527, 0.6204], ["Ta", 0.0059, 0.3903, 0.6573], ["O", 0.8042, 0.5155, 0.9294], ["O", 0.9576, 0.7951, 0.7652], ["O", 0.5997, 0.0585, 0.8506], ["O", 0.098, 0.7841, 0.8502], ["O", 0.2932, 0.3151, 0.8789], ["O", 0.4451, 0.3276, 0.7445], ["O", 0.2488, 0.8464, 0.7625], ["O", 0.7413, 0.8665, 0.7754], ["O", 0.6221, 0.223, 0.7144], ["O", 0.554, 0.4979, 0.9091], ["O", 0.6539, 0.8028, 0.9642], ["Ge", 0.5464, 0.1098, 0.9368], ["O", 0.2651, 0.2558, 0.7986], ["Ta", 0.4308, 0.501, 0.8832], ["O", 0.962, 0.1919, 0.6561], ["O", 0.7629, 0.1202, 0.6164], ["Ta", 0.8414, 0.4336, 0.7885], ["O", 0.3405, 0.7417, 0.6911], ["O", 0.0787, 0.7712, 0.7193], ["Ta", 0.6143, 0.4168, 0.9371], ["O", 0.3306, 0.0781, 0.8659], ["O", 0.5394, 0.0206, 0.901], ["Ta", 0.3023, 0.3139, 0.6376], ["Ta", 0.8918, 0.0723, 0.8677], ["Ge", 0.67, 0.8796, 0.7443], ["O", 0.7196, 0.9069, 0.87], ["O", 0.8111, 0.6576, 0.6175], ["O", 0.6539, 0.3258, 0.8615], ["O", 0.8793, 0.8067, 0.8193], ["Ge", 0.9056, 0.2024, 0.9303], ["Ge", 0.5635, 0.2671, 0.7443], ["O", 0.4778, 0.1115, 0.7633], ["Ge", 0.8965, 0.8804, 0.7864], ["O", 0.676, 0.5588, 0.6686], ["O", 0.973, 0.6059, 0.8056], ["Ta", 0.4357, 0.9324, 0.7753], ["O", 0.4961, 0.8308, 0.7524], ["Ge", 0.5029, 0.6811, 0.6278], ["N", 0.3393, 0.6832, 0.961], ["Ta", 0.526, 0.8523, 0.8789], ["O", 0.8019, 0.2876, 0.8124], ["Ge", 0.7144, 0.1084, 0.8206], ["O", 0.3164, 0.5286, 0.9102], ["O", 0.6868, 0.0551, 0.6671], ["O", 0.1153, 0.6409, 0.9237], ["Ge", 0.9433, 0.7002, 0.8313], ["O", 0.9711, 0.7059, 0.97], ["Ta", 0.2825, 0.917, 0.8426], ["N", 0.0767, 0.0917, 0.8538], ["Ta", 0.1905, 0.5146, 0.9374], ["O", 0.8458, 0.2212, 0.8723], ["O", 0.7003, 0.7737, 0.7219], ["Ta", 0.6371, 0.1825, 0.6394], ["O", 0.4576, 0.5625, 0.705], ["O", 0.6544, 0.8362, 0.6165], ["O", 0.7213, 0.3955, 0.7578], ["O", 0.1912, 0.3901, 0.9633], ["Ge", 0.2177, 0.1338, 0.8787], ["O", 0.0005, 0.4434, 0.6213], ["O", 0.0127, 0.0584, 0.7914], ["O", 0.1873, 0.5523, 0.7227], ["Ta", 0.8269, 0.0157, 0.6419], ["Ge", 0.5116, 0.805, 0.9502], ["O", 0.4778, 0.0377, 0.6171], ["Ge", 0.1405, 0.1064, 0.8175], ["O", 0.4978, 0.1526, 0.663], ["O", 0.4583, 0.6697, 0.8656], ["N", 0.3548, 0.2153, 0.6148], ["O", 0.2316, 0.9011, 0.6708], ["O", 0.7802, 0.8636, 0.668], ["Ge", 0.0508, 0.3904, 0.7352], ["O", 0.035, 0.3606, 0.9179], ["O", 0.5905, 0.5042, 0.9669], ["Ta", 0.3045, 0.0414, 0.6399], ["O", 0.7334, 0.0405, 0.7271], ["Ge", 0.1213, 0.8797, 0.7485], ["O", 0.918, 0.0861, 0.9066], ["O", 0.3589, 0.0086, 0.9408], ["O", 0.8969, 0.1472, 0.9638], ["O", 0.5285, 0.4883, 0.851], ["Ta", 0.6421, 0.6932, 0.6861], ["Ge", 0.2477, 0.0777, 0.9437], ["O", 0.1693, 0.3221, 0.6164], ["O", 0.8503, 0.0821, 0.8291], ["O", 0.2106, 0.4483, 0.6691], ["O", 0.1243, 0.9792, 0.9697], ["O", 0.533, 0.7964, 0.9147], ["Ge", 0.6667, 0.4672, 0.8426], ["O", 0.3504, 0.6691, 0.6163], ["Ge", 0.6711, 0.5135, 0.6324], ["O", 0.5598, 0.9886, 0.961], ["O", 0.5531, 0.2462, 0.9126], ["O", 0.6163, 0.268, 0.9624], ["O", 0.9442, 0.0044, 0.6166], ["O", 0.2395, 0.1623, 0.6615], ["Ta", 0.7525, 0.1757, 0.7001], ["O", 0.3533, 0.8353, 0.8676], ["O", 0.6242, 0.0246, 0.7917], ["O", 0.1669, 0.075, 0.9124], ["Ta", 0.2567, 0.2363, 0.7589], ["O", 0.0497, 0.5768, 0.6714], ["N", 0.1804, 0.9146, 0.6161], ["Ta", 0.1704, 0.7404, 0.69], ["O", 0.3532, 0.2373, 0.9606], ["O", 0.5111, 0.7055, 0.6631], ["Ge", 0.3082, 0.5673, 0.6963], ["O", 0.7471, 0.2045, 0.9229], ["O", 0.2174, 0.0024, 0.8147], ["Ge", 0.9726, 0.5949, 0.9444], ["O", 0.9965, 0.4726, 0.9641], ["N", 0.1852, 0.0604, 0.7459], ["O", 0.3702, 0.8806, 0.8122], ["N", 0.9413, 0.3112, 0.706], ["O", 0.15, 0.3123, 0.7453], ["O", 0.9758, 0.4195, 0.7649], ["N", 0.5001, 0.5105, 0.6215], ["Ta", 0.6707, 0.1974, 0.883], ["O", 0.6919, 0.4545, 0.8078], ["O", 0.8236, 0.6008, 0.8566], ["O", 0.8045, 0.3126, 0.664]]}, "definitions": "The barrier for holes is the channel's valence edge less the insulator's, and that for electrons is the insulator's conduction edge less the channel's. By our own rule, the glass's valence edge passes over one filled level for every 20 anions, which in oxides usually puts it 0.2 to 0.7 eV under the highest, and with nitrogen can put it further. Its conduction edge passes over up to as many empty levels that are spread over fewer than ten atoms.", "run_times": ["r²SCAN and HSE06 on the channel's crystal (4 atoms): 11 s on 16 vCPUs (Intel Xeon).", "melt, quench and vibrations of the glass with PET-MAD, 6 runs (107 atoms): 2,530 to 3,588 s each on 4 vCPUs (AMD EPYC).", "r²SCAN relaxation of the glass in the DFT code, 6 runs (107 atoms): 284 to 947 s each on 16 vCPUs (AMD EPYC, Intel Xeon).", "levels of the glass in the DFT code, once with HSE06 and twice with dielectric-dependent PBE0, 6 runs (107 atoms): 314 to 461 s each on 16 vCPUs (AMD EPYC, Intel Xeon).", "melt and quench of the insulator on the channel with PET-MAD, 10 runs (290 atoms): 833 to 2,041 s each on 16 vCPUs (AMD EPYC, Intel Xeon).", "r²SCAN relaxation of the stack in the DFT code, 10 runs (380 atoms): 496 to 804 s each on 16 vCPUs (AMD EPYC, Intel Xeon)."]}